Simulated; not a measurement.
{"material": "amorphous Si₆₀P₂₄B₁₆ oxide", "family": "silicate glasses and oxynitrides", "design": {"base": "Si", "second": "P", "second_percent": 24, "third": "B", "third_percent": 16, "fourth": null, "fourth_percent": 0, "nitrogen": 0}, "nominal_atomic_percent": {"B": 5.26, "O": 67.11, "P": 7.89, "Si": 19.74}, "method": "One cell of this glass, which learned potentials quenched from the melt and DFT then relaxed. One cell's values scatter about the glass's. Springs kept the hot anions from pairing. So fast a quench leaves more disorder than a real glass has, and the composition may really crystallise or unmix. VASP then calculated the cells in r²SCAN+rVV10 at one k-point, without spin. A cell counts as relaxed if no force is over 0.15 eV/Å. A learned potential proposes how the ions follow a strain or a field, and directions in which it slides are pinned. That can leave one cell's modulus a fifth too high. The moduli are Voigt's averages, an upper bound. Neighbours are counted within 1.32 times the cation's usual distance to its three nearest anions, and their means are over the cations. The mean bond length averages each kind of bond's median. The formation energy is from the elements' crystals and molecules, whose runs had their own cutoff and k-meshes, with no correction. The electrons' responses are plain r²SCAN's. The spectrum is of independent electrons on a finer mesh, with the empty bands raised by HSE06's shift. Tauc's line is fitted where α is 30,000 to 200,000 per cm, and no gap is given where it ends well below the cells' lowest transitions. The index is at 633 nm, from ε∞ in a finite field, with that spectrum's dispersion.", "check_against_measurements": {"summary": "Against measurements on dense films and bulk glasses of oxides and oxynitrides, this method's mean error, and its root-mean-square error in a change, were: density 1% low and 5% (45 cases); Young's modulus 18% low and 21% (29 cases); index 1% high and 3% (34 cases); dielectric constant κ 3% low and 37% (76 cases); Tauc gap 13% low and 23% (31 cases, and 1 with no value). Over amorphous materials of all sorts, they were 1% high and 2% for 50 bond lengths, and 1% high and 13% for 53 coordination numbers. No formation energy or thermal conductivity was compared.", "properties": {"density": {"bar": "met", "least_change_taken_as_resolved": "12%"}, "Young's modulus": {"bar": "missed, with an error in a change of 21% (23% among films), against a bar of 11% and 64% for predicting no change", "least_change_taken_as_resolved": "26%"}, "refractive index": {"bar": "missed, with an error in a change of 4.1% among films, against a bar of 3.5% and 19% for predicting no change", "least_change_taken_as_resolved": "7%"}, "dielectric constant κ": {"bar": "missed, with an error in a change of 37% (45% among films), against a bar of 15% and 90% for predicting no change", "least_change_taken_as_resolved": "57%"}, "Tauc gap": {"bar": "missed, with an error in a change of 23%, against a bar of 9% and 39% for predicting no change", "least_change_taken_as_resolved": "26%"}, "mean bond length": {"bar": "missed, with an error in a change of 2.7% among films, against a bar of 2% and 22% for predicting no change", "least_change_taken_as_resolved": "4%"}, "mean coordination number": {"bar": "missed, with an error in a change of 13% (15% among films), against a bar of 10% and 69% for predicting no change", "least_change_taken_as_resolved": "17%"}}}, "atoms_in_the_cell": {"B": 4, "O": 66, "P": 8, "Si": 20}, "density_g_per_cm3": 2.344, "youngs_modulus_gpa": 54.055, "mean_coordination": 3.938, "mean_bond_length_angstrom": 1.582, "formation_energy_ev_per_atom": -2.717, "static_dielectric_constant": 4.086, "refractive_index": 1.494, "tauc_gap_ev": 7.889, "bulk_modulus_gpa": 29.003, "shear_modulus_gpa": 22.724, "electronic_dielectric_constant": 2.209, "hse06_gap_between_levels_at_gamma_ev": 6.304, "failures": [], "structure_from_the_learned_potential": {"cubic_cell_side_angstrom": 11.061, "positions_angstrom": {"B": [[0.48, 11.003, 1.585], [1.17, 5.103, 4.602], [10.07, 5.952, 10.407], [3.356, 2.168, 8.344]], "O": [[1.069, 9.683, 1.379], [4.988, 10.809, 0.938], [8.566, 5.197, 2.993], [6.131, 5.81, 10.781], [5.231, 2.352, 1.162], [6.215, 4.339, 3.593], [0.268, 1.533, 9.207], [9.691, 0.757, 7.441], [1.989, 5.566, 3.609], [6.698, 7.86, 4.229], [8.097, 2.727, 3.384], [8.525, 7.886, 2.48], [10.46, 5.04, 7.326], [8.505, 0.858, 5.135], [2.425, 1.843, 5.033], [10.891, 5.394, 4.725], [5.044, 9.979, 7.846], [2.232, 8.574, 8.679], [7.13, 5.09, 8.374], [2.928, 8.335, 6.189], [1.308, 2.925, 0.095], [5.826, 5.337, 6.095], [2.834, 1.218, 1.011], [5.091, 8.393, 0.379], [4.223, 0.9, 3.209], [9.306, 9.107, 0.332], [10.529, 6.748, 9.389], [3.779, 6.568, 10.608], [4.13, 5.993, 1.903], [7.519, 1.394, 0.598], [1.659, 5.304, 1.064], [4.598, 4.568, 9.069], [0.199, 10.196, 8.463], [1.164, 6.891, 7.242], [2.24, 7.67, 2.155], [6.522, 3.237, 10.206], [7.136, 7.424, 7.142], [6.869, 2.915, 5.664], [6.584, 9.365, 2.153], [10.627, 4.764, 10.67], [6.364, 6.897, 1.834], [8.432, 9.697, 6.426], [2.807, 3.026, 7.424], [0.425, 0.754, 0.578], [9.278, 0.073, 9.764], [8.341, 8.855, 8.92], [9.77, 7.605, 7.089], [0.043, 0.164, 2.876], [1.712, 4.301, 5.554], [7.199, 3.835, 1.37], [6.935, 9.965, 10.76], [4.281, 3.528, 5.179], [4.337, 0.118, 5.7], [1.969, 5.003, 9.536], [8.376, 5.447, 5.935], [10.78, 10.55, 5.423], [9.07, 6.453, 0.16], [4.459, 1.4, 7.846], [2.203, 10.522, 4.228], [2.132, 10.842, 10.122], [2.926, 2.019, 9.577], [9.567, 3.203, 5.563], [2.622, 10.873, 7.481], [3.469, 6.565, 7.964], [0.471, 8.753, 3.639], [10.918, 7.484, 1.601]], "P": [[4.21, 11.022, 7.27], [0.921, 8.409, 2.205], [2.514, 7.66, 7.407], [10.434, 0.443, 8.773], [6.67, 2.572, 0.549], [7.593, 4.125, 2.86], [5.897, 9.612, 0.777], [6.986, 7.881, 2.812]], "Si": [[9.849, 4.778, 5.839], [8.389, 8.396, 7.373], [2.836, 3.197, 5.829], [9.355, 10.949, 6.079], [7.129, 5.836, 6.901], [9.361, 7.696, 1.118], [8.469, 9.781, 10.197], [1.856, 10.153, 8.746], [5.053, 6.662, 0.656], [3.314, 0.596, 4.522], [1.792, 1.389, 10.721], [3.426, 5.666, 9.34], [5.787, 4.035, 5.157], [8.267, 2.43, 4.989], [4.268, 1.085, 1.597], [10.759, 6.552, 7.807], [6.121, 4.724, 9.597], [2.548, 6.015, 2.168], [1.158, 4.44, 10.842], [0.615, 10.349, 4.119]]}}, "structure_relaxed_by_dft": {"cubic_cell_side_angstrom": 11.058, "positions_angstrom": {"B": [[0.473, 11.012, 1.584], [1.156, 5.106, 4.579], [10.061, 5.938, 10.412], [3.347, 2.175, 8.333]], "O": [[1.033, 9.68, 1.362], [4.993, 10.797, 0.942], [8.546, 5.204, 2.989], [6.137, 5.806, 10.774], [5.236, 2.337, 1.161], [6.201, 4.35, 3.6], [0.271, 1.542, 9.201], [9.696, 0.761, 7.439], [1.982, 5.597, 3.605], [6.669, 7.87, 4.223], [8.072, 2.735, 3.379], [8.52, 7.878, 2.497], [10.452, 5.04, 7.317], [8.508, 0.86, 5.128], [2.437, 1.798, 5.057], [10.877, 5.42, 4.718], [5.067, 10.014, 7.892], [2.239, 8.565, 8.671], [7.125, 5.084, 8.367], [2.935, 8.317, 6.186], [1.35, 2.929, 0.09], [5.808, 5.335, 6.101], [2.837, 1.197, 1.023], [5.114, 8.396, 0.355], [4.239, 0.884, 3.218], [9.294, 9.089, 0.338], [10.523, 6.734, 9.393], [3.789, 6.575, 10.594], [4.134, 6.008, 1.899], [7.534, 1.411, 0.605], [1.664, 5.314, 1.061], [4.591, 4.557, 9.069], [0.209, 10.202, 8.452], [1.162, 6.896, 7.246], [2.235, 7.686, 2.127], [6.515, 3.236, 10.213], [7.126, 7.426, 7.147], [6.858, 2.915, 5.661], [6.596, 9.359, 2.138], [10.622, 4.753, 10.686], [6.372, 6.902, 1.827], [8.432, 9.698, 6.43], [2.773, 3.037, 7.427], [0.417, 0.772, 0.579], [9.295, 0.071, 9.759], [8.344, 8.854, 8.922], [9.763, 7.604, 7.095], [0.064, 0.171, 2.886], [1.68, 4.256, 5.501], [7.172, 3.84, 1.38], [6.944, 9.981, 10.757], [4.262, 3.52, 5.183], [4.355, 0.076, 5.707], [1.958, 5.017, 9.536], [8.361, 5.452, 5.929], [10.781, 10.537, 5.425], [9.054, 6.441, 0.167], [4.454, 1.43, 7.79], [2.217, 10.486, 4.231], [2.124, 10.823, 10.133], [2.947, 1.981, 9.571], [9.561, 3.214, 5.539], [2.643, 10.866, 7.49], [3.462, 6.556, 7.956], [0.466, 8.746, 3.621], [10.912, 7.476, 1.594]], "P": [[4.226, 11.026, 7.276], [0.911, 8.409, 2.186], [2.515, 7.651, 7.403], [10.442, 0.449, 8.766], [6.672, 2.576, 0.557], [7.575, 4.134, 2.863], [5.908, 9.615, 0.769], [6.98, 7.882, 2.813]], "Si": [[9.837, 4.79, 5.826], [8.381, 8.396, 7.375], [2.814, 3.177, 5.824], [9.356, 10.95, 6.079], [7.115, 5.838, 6.897], [9.349, 7.678, 1.13], [8.477, 9.784, 10.197], [1.866, 10.144, 8.747], [5.064, 6.669, 0.65], [3.332, 0.559, 4.53], [1.799, 1.378, 10.729], [3.421, 5.663, 9.336], [5.766, 4.033, 5.161], [8.258, 2.431, 4.982], [4.273, 1.073, 1.604], [10.754, 6.549, 7.81], [6.119, 4.717, 9.591], [2.551, 6.03, 2.165], [1.159, 4.439, 10.846], [0.625, 10.336, 4.124]]}}, "run_times": ["melt and quench on the learned potential PET-MAD-S 1.6 (with VASP's single points, to correct its pressure), 6 runs (98 to 103 atoms): 7,627 to 9,735 s each on 4 vCPUs (AMD EPYC).", "r²SCAN+rVV10 relaxation in VASP, 6 runs (98 to 103 atoms): 342 to 2,106 s each on 16 vCPUs (AMD EPYC, Intel Xeon).", "r²SCAN response to a field in VASP, 4 runs (98 to 103 atoms): 1,059 to 1,806 s each on 16 vCPUs (AMD EPYC, Intel Xeon).", "r²SCAN+rVV10 force constants in VASP, 4 runs (98 to 103 atoms): 525 to 1,599 s each on 16 vCPUs (AMD EPYC).", "r²SCAN+rVV10 elastic constants in VASP, 6 runs (98 to 103 atoms): 877 to 1,581 s each on 16 vCPUs (AMD EPYC).", "HSE06 levels in VASP, 4 runs (98 to 103 atoms): 160 to 196 s each on 16 vCPUs (AMD EPYC).", "r²SCAN optical spectrum in VASP, 4 runs (98 to 103 atoms): 563 to 1,007 s each on 16 vCPUs (AMD EPYC).", "r²SCAN response to a field in VASP (again, by damped steps, as the Born charges had missed their sum rule), 2 runs (103 atoms): 2,001 to 2,424 s each on 16 vCPUs (AMD EPYC)."]}